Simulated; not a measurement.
{"formula": "Sn3O4", "space_group": "P2_1/c", "property": "lattice thermal conductivity", "of": {"temperature_K": 300}, "method": {"name": "the phonons' Boltzmann equation with three-phonon, four-phonon and isotope scattering, and wave-like tunnelling between branches, on forces from r²SCAN+rVV10", "program": "The DFT code, phono3py 4.13 and FourPhonon 1.3, with our own scripts for the force constants", "known_error": "In our test of r²SCAN+rVV10 near 300 K on 14 crystals of layers or chains, and none of molecules, it was typically a factor of 1.4 from the measured value, and mostly too high."}, "notes": ["The conductivity is a mean over directions, for the perfect lattice as it is at 0 K, whether or not that survives to this temperature.", "The force constants were fitted to the forces in 100 randomly displaced supercells, with Born charges found by perturbation theory with r²SCAN.", "Across weak bonds the value is the least sure: in three layered crystals, other random supercells moved it by 11 to 24%, and the ratio of the best direction to the worst by up to 37%.", "The strongest bonds set the cubic forces' share, which says little of a loosely held atom.", "The carriers' medians are weighted by the heat that each mode carries, and that of the free path needn't be the product of the other two. These medians follow whichever modes still carry the heat, so more scattering can raise them.", "The carriers' speed along a direction is only its part that way, and the figures that name no direction are of the mean.", "Branches are counted from the lowest at each wavevector.", "The phonons' mesh has 693 wavevectors, and a listed mode's share of the heat is that of all its equivalent wavevectors together. The modes nearest Γ also stand for the longer waves that the mesh misses, so their shares, and those of the lowest frequencies, depend on the mesh.", "Tunnelling between branches is in the conductivity, and is left out of the shares of the heat and of the medians. Tunnelling isn't calculated again for any figure in grains, with one isotope or without four-phonon scattering.", "The grains' walls are taken to scatter every phonon.", "Wavevectors q are in the reciprocal axes of the conventional cell.", "The values leave out spin–orbit coupling.", "The remaining notes are on the crystal's structure and ground state.", "The gap in r²SCAN+rVV10 is typically 20 to 30% too narrow, by our tests."], "structure": {"cell": {"a": 8.142, "b": 4.843, "c": 5.751, "beta": 94.85}, "sites": [["Sn", "2a", 0, 0, 0], ["Sn", "4e", 0.3263, 0.0018, 0.7091], ["O", "4e", 0.0966, 0.1976, 0.7246], ["O", "4e", 0.2313, 0.6803, 0.5027]], "relaxed_in": "r²SCAN+rVV10", "starting_structure": "a calculated one from the Materials Cloud three-dimensional crystals database, as copied in the data set Massive Atomic Diversity"}, "values": {"conductivity_W_per_m_K": 8.6, "conductivity_by_axis_W_per_m_K": {"a": 2.9, "b": 9.9, "c": 13}, "isotopically_pure_conductivity_W_per_m_K": 8.8, "conductivity_in_100_nm_grains_W_per_m_K": 4.5, "lattice_thermal_diffusivity_mm2_per_s": 4.2, "isochoric_heat_capacity_MJ_per_m3_K": 2.05, "heat_carriers": {"median_free_path_nm": 85, "median_speed_km_per_s": 2.2, "median_lifetime_ps": 32, "percent_of_heat_capacity_that_carries_half_the_heat": 0.95}, "heat_carriers_along_the_best_direction": {"median_speed_km_per_s": 1.9, "median_lifetime_ps": 30, "percent_of_heat_capacity_that_carries_half_the_heat": 0.69}, "heat_carriers_along_the_worst_direction": {"median_speed_km_per_s": 1.3, "median_lifetime_ps": 78, "percent_of_heat_capacity_that_carries_half_the_heat": 0.15}, "frequency_below_which_heat_is_carried_cm-1": {"50%": 43, "90%": 131}, "percent_of_heat_by_frequency_cm-1": {"0 to 20": 10, "20 to 40": 36, "40 to 60": 26, "60 to 80": 11, "80 to 100": 3, "100 to 120": 2, "120 to 140": 2, "140 to 160": 3, "160 to 180": 1, "180 to 200": 1, "over 200": 4}, "percent_of_heat_by_branch": {"1": 26, "2": 30, "3": 26, "4": 2, "5": 1, "6": 1, "7 to 42": 13}, "modes_that_carry_the_most_heat": [{"branch": 2, "at": "q = (1/7, 1/11, 0)", "equivalent_wavevectors": 4, "frequency_cm-1": 24, "speed_km_per_s": 3.7, "lifetime_ps": 130, "percent_of_heat": 3.5}, {"branch": 3, "at": "q = (0, 0, 1/9)", "equivalent_wavevectors": 2, "frequency_cm-1": 30, "speed_km_per_s": 4.6, "lifetime_ps": 100, "percent_of_heat": 2.7}, {"branch": 1, "at": "q = (1/7, 0, 0)", "equivalent_wavevectors": 2, "frequency_cm-1": 11, "speed_km_per_s": 2.3, "lifetime_ps": 380, "percent_of_heat": 2.2}, {"branch": 3, "at": "q = (0, 1/11, 0)", "equivalent_wavevectors": 2, "frequency_cm-1": 25, "speed_km_per_s": 4.0, "lifetime_ps": 100, "percent_of_heat": 2.0}, {"branch": 2, "at": "q = (0, 0, 1/9)", "equivalent_wavevectors": 2, "frequency_cm-1": 22, "speed_km_per_s": 3.3, "lifetime_ps": 120, "percent_of_heat": 1.6}, {"branch": 3, "at": "q = (0, 1/11, 1/9)", "equivalent_wavevectors": 4, "frequency_cm-1": 45, "speed_km_per_s": 4.7, "lifetime_ps": 34, "percent_of_heat": 1.6}, {"branch": 3, "at": "q = (1/7, 1/11, 0)", "equivalent_wavevectors": 4, "frequency_cm-1": 32, "speed_km_per_s": 4.0, "lifetime_ps": 49, "percent_of_heat": 1.6}, {"branch": 2, "at": "q = (0, 1/11, 0)", "equivalent_wavevectors": 2, "frequency_cm-1": 22, "speed_km_per_s": 3.5, "lifetime_ps": 110, "percent_of_heat": 1.5}], "heat_capacity_weighted_anharmonic_linewidth_percent_of_frequency": 1.2, "cubic_forces_at_classical_thermal_displacements_percent_of_harmonic": 16, "four_phonon_percent_of_heat_carrying_phonons_scattering": 5, "tunnelling_percent_of_conductivity": 2}, "ground_state": {"method": "r²SCAN+rVV10", "program": "dft", "energy_above_hull_meV_per_atom": 25, "magnetic_order": "none"}, "notes_on_the_results": {"notes": ["The conductivity would be 5% higher without four-phonon scattering, and 4% lower in the relaxation-time approximation.", "Our own correction for the longest sound waves, which phono3py's mesh samples poorly, gives 13% of the conductivity.", "A separate calculation of its harmonic spectrum, by frozen waves, found no imaginary mode at its own wavevectors."]}, "run_times": {"this_property": ["Drawing of randomly displaced supercells: 2 s on 4 vCPUs (AMD EPYC).", "r²SCAN+rVV10 single point, 96 runs: from 11 s (42 atoms, 2×2×2 k-mesh) to 67 s (70 atoms, 2×2×2 k-mesh) on 16 vCPUs, summing to 43 min.", "r²SCAN+rVV10 single point, 8 runs (42 atoms, 6 k-points): 31 to 65 s each on 4 vCPUs (AMD EPYC), summing to 5.2 min.", "r²SCAN DFPT permittivity and Born charges with their ground state (14 atoms, 72 k-points, 480-point k-mesh for the field's response in a reduced basis): 3.5 min on 16 vCPUs (Intel Xeon).", "phono3py and FourPhonon, phonon Boltzmann transport with three-phonon scattering and randomly sampled four-phonon processes, after a fit of force constants to given forces (14 atoms, 693 three-phonon q-points): 6.3 min on 16 vCPUs (AMD EPYC).", "Together these used 14 vCPU-hours."]}}